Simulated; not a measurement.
{"formula": "C6H4N10S2Zn", "space_group": "C2/c", "property": "electric field gradients and quadrupole couplings", "method": {"name": "r²SCAN+rVV10", "program": "dft", "known_error": "In our tests on 74 crystals, 83 quadrupole couplings of various elements lay typically 10% from the measured ones, and within 25% four times in five, though small ones can be far off."}, "notes": ["The gradients are for atoms at rest. Vzz is the tensor's principal value of largest size. A coupling is the size of eQVzz/h, for the isotope's tabulated quadrupole moment Q (Stone, IAEA, INDC(NDS)-0833, 2021). A site's number counts its element's sites in the structure's order.", "Our tests had no ²H, and no ¹⁴N in a molecule. Where water or a CH₃, NH₃ or NH₄ group turns, a measured coupling is an average, and can be far smaller.", "The remaining notes are on the crystal's structure and ground state.", "The gap in r²SCAN+rVV10 is typically 20 to 30% too narrow, by our tests."], "caution": "Some of these results are doubtful; see the notes after them.", "structure": {"cell": {"a": 11.827, "b": 5.728, "c": 17.767, "beta": 106.96}, "sites": [["Zn", "4e", 0, 0.2337, 0.25], ["C", "8f", 0.0428, 0.0763, 0.6201], ["C", "8f", 0.1518, 0.5098, 0.8852], ["C", "8f", 0.2268, 0.2239, 0.8329], ["N", "8f", 0.0213, 0.0634, 0.1627], ["N", "8f", 0.126, 0.4579, 0.3094], ["N", "8f", 0.1735, 0.3625, 0.7758], ["N", "8f", 0.2158, 0.3089, 0.9027], ["N", "8f", 0.2403, 0.3061, 0.0274], ["H", "8f", 0.1265, 0.3807, 0.4269], ["H", "8f", 0.2255, 0.4346, 0.1711], ["S", "8f", 0.0701, 0.2688, 0.5619]], "relaxed_in": "r²SCAN+rVV10", "starting_structure": "a measured one from the Crystallography Open Database"}, "values": {"sites": {"Zn": {"Vzz_1e21_V_per_m2": -4.52, "asymmetry": 0.95, "isotope": "67Zn", "quadrupole_coupling_size_MHz": 13.3, "highest_NQR_line_MHz": 3.56}, "C1": {"Vzz_1e21_V_per_m2": -3.56, "asymmetry": 0.01}, "C2": {"Vzz_1e21_V_per_m2": -2.9, "asymmetry": 0.15}, "C3": {"Vzz_1e21_V_per_m2": -3.18, "asymmetry": 0.04}, "N1": {"Vzz_1e21_V_per_m2": -1.22, "asymmetry": 0.39, "Vzz_axis": "at 17° to its shortest bond (to C)", "isotope": "14N", "quadrupole_coupling_size_MHz": 0.601, "highest_NQR_line_MHz": 0.509}, "N2": {"Vzz_1e21_V_per_m2": 6.0, "asymmetry": 0.98, "isotope": "14N", "quadrupole_coupling_size_MHz": 2.96, "highest_NQR_line_MHz": 2.95}, "N3": {"Vzz_1e21_V_per_m2": -9.51, "asymmetry": 0.57, "Vzz_axis": "at 37° to its shortest bond (to C)", "isotope": "14N", "quadrupole_coupling_size_MHz": 4.7, "highest_NQR_line_MHz": 4.2}, "N4": {"Vzz_1e21_V_per_m2": -6.52, "asymmetry": 0.81, "Vzz_axis": "at 89° to its shortest bond (to C)", "isotope": "14N", "quadrupole_coupling_size_MHz": 3.22, "highest_NQR_line_MHz": 3.07}, "N5": {"Vzz_1e21_V_per_m2": -10.1, "asymmetry": 0.37, "Vzz_axis": "at 42° to its shortest bond (to N)", "isotope": "14N", "quadrupole_coupling_size_MHz": 4.98, "highest_NQR_line_MHz": 4.19}, "H1": {"Vzz_1e21_V_per_m2": 2.82, "asymmetry": 0.08, "isotope": "2H", "quadrupole_coupling_size_MHz": 0.195, "highest_NQR_line_MHz": 0.15}, "H2": {"Vzz_1e21_V_per_m2": 2.66, "asymmetry": 0.07, "isotope": "2H", "quadrupole_coupling_size_MHz": 0.184, "highest_NQR_line_MHz": 0.141}, "S": {"Vzz_1e21_V_per_m2": 20.0, "asymmetry": 0.12, "isotope": "33S", "quadrupole_coupling_size_MHz": 33.5, "highest_NQR_line_MHz": 16.8}}}, "ground_state": {"method": "r²SCAN+rVV10", "program": "dft", "energy_above_hull_meV_per_atom": 388, "magnetic_order": "none"}, "notes_on_the_results": {"notes": ["By Löwdin's projections, N3's p orbital along the axis of Vzz holds 1.54 electrons, and the two across it 1.09 each on average; N4's p orbital along the axis of Vzz holds 1.46 electrons, and the two across it 1.14 each on average; N5's p orbital along the axis of Vzz holds 1.45 electrons, and the two across it 1.03 each on average. These counts move charge from anions to cations, so they compare only between sites with like neighbours, and to about 0.03 electron. In our tests such counts followed large changes of a gradient, but not always those of about 10%.", "Where the asymmetry is near 1, Vzz's sign and axis say little."]}, "run_times": {"this_property": ["r²SCAN+rVV10 single point with electric field gradients (46 atoms, 80 k-points): 23 s on 16 vCPUs (AMD EPYC).", "r²SCAN+rVV10 single point (46 atoms, 80 k-points): 31 s on 16 vCPUs (AMD EPYC).", "Together these used 14 vCPU-minutes."]}}